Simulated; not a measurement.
{"formula": "U(HPO3)2", "space_group": "P-3m1", "property": "orbital make-up of the electronic states", "method": {"name": "r²SCAN+rVV10, with Löwdin's projections of the states", "program": "our DFT code", "known_error": "In our tests on 61 crystals, our DFT code and VASP agreed within 0.05 eV on a centre and 1 point on a share nine times in ten, but another choice of orbitals often changes a share by 10 to 60% of itself, and typically moves a centre by 0.1 eV, or by 0.3 for an early metal's d and 0.7 for a metal's p."}, "notes": ["Our DFT code projects the states on free atoms' orbitals, made orthogonal by Löwdin's method, and our own script averages over energy, so counts and shares are approximate.", "A shell's centre is the mean energy of the middle 80% of its filled states, over all its element's atoms, and its marks are the means around their 10% and 90% points. Its count includes its share of the bonds, so a formally empty shell has one too.", "Energies are from the valence-band top, and states are counted down to −12 eV. A shell may have gaps between its marks, so its centre is a mean and needn't be a level. Weight in a distant band can pull a mark far out, and the centre too.", "In reality the 5f states of U are much changed by spin–orbit coupling and by correlation, which are left out, so their figures are only a rough guide.", "The shares of the highest filled and the lowest empty state are means over any states that are degenerate with them. Those within 0.3 eV can differ, since a flatter band nearby can outweigh that state.", "The rest of the states lies in shells that aren't named, such as most elements' outer s, or in no orbital, as between the atoms. Most metals' empty p shells aren't projected on, so their neighbours' counts and shares take in part of that weight.", "The d shell of U is wide enough to take in part of the neighbours' states, so its weight in the filled states can be too high.", "The remaining notes are on the crystal's structure and ground state.", "A partly filled 5f shell has several states in r²SCAN, and a calculation can end in one that is up to 0.1 eV per atom above the lowest, with another gap and another ranking of the magnetic orders.", "The ground state's moments on uranium are the spins alone, without the orbital moments that spin–orbit coupling brings. The real moments on uranium, and their order, may be quite different, or they may vanish.", "r²SCAN puts the filled 5f levels of uranium too high and the empty ones too low, so the real gap may be much wider than r²SCAN's, as it was by 1.5 to 2 eV in our tests of three dioxides.", "With spin–orbit coupling a gap in r²SCAN+rVV10 is usually too narrow, so it needn't be nearer the real one than the gap without.", "r²SCAN+rVV10 can choose the wrong magnetic order, or give one to a crystal that really has none."], "caution": "Some of these results are doubtful; see the notes after them.", "values": {"filled_shells": {"U 6d": {"electrons_per_atom": 1.4, "centre_eV": -6.18, "lower_mark_eV": -9.7, "upper_mark_eV": -4.0}, "U 5f": {"electrons_per_atom": 2.7, "centre_eV": -1.19, "lower_mark_eV": -5.9, "upper_mark_eV": 0.0}, "H 1s": {"electrons_per_atom": 1.0, "centre_eV": -6.32, "lower_mark_eV": -10.6, "upper_mark_eV": -3.6}, "P 3p": {"electrons_per_atom": 1.4, "centre_eV": -7.65, "lower_mark_eV": -9.4, "upper_mark_eV": -5.7}, "O 2p": {"electrons_per_atom": 4.9, "centre_eV": -5.08, "lower_mark_eV": -8.3, "upper_mark_eV": -3.3}}, "shares_within_0.3_eV_of_the_valence_band_top_percent": {"U 5f": 94, "O 2p": 4, "the rest": 1}, "shares_within_0.3_eV_of_the_conduction_band_bottom_percent": {"U 5f": 90, "O 2p": 5, "P 3p": 1, "H 1s": 1, "the rest": 3}, "shares_of_the_highest_filled_state_percent": {"U 5f": 91, "O 2p": 8, "the rest": 1}, "shares_of_the_lowest_empty_state_percent": {"U 5f": 89, "O 2p": 4, "H 1s": 1, "the rest": 6}}, "structure": {"cell": {"a": 5.768, "c": 5.17}, "sites": [["U", "1a", 0, 0, 0], ["H", "2d", "1/3", "2/3", 0.4046], ["P", "2d", "1/3", "2/3", 0.675], ["O", "6i", 0.1873, 0.8127, 0.7615]], "relaxed_in": "r²SCAN+rVV10", "starting_structure": "a calculated one from the Open Quantum Materials Database"}, "ground_state": {"method": "r²SCAN+rVV10", "program": "our DFT code", "energy_above_hull_meV_per_atom": 6, "magnetic_order": "antiferromagnetic"}, "notes_on_the_results": {"notes": ["What a shell has below the lowest energy that is counted, as in the 2s bands of N, O and F, is left out, so its count can be short. That limit may run through a band here, so the marks and centres of H 1s may depend on it.", "The remaining notes are on the crystal's structure and ground state.", "In its magnetic order, a distortion strains the crystal by up to 1.3% and shifts atoms by up to 0.04 Å, which is averaged out in the structure that is given."]}, "run_times": {"this_property": ["Our DFT code, r²SCAN+rVV10 single point with density of states (22 atoms, 75 k-points, 660-point k-mesh for the density of states, spin-polarised): 50 s on 16 vCPUs (AMD EPYC)."]}}